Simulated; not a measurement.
{"formula": "YIrPdGe2", "space_group": "I-4m2", "property": "Bader charges", "method": {"name": "r²SCAN, with Bader's analysis of the density", "program": "our DFT code", "known_error": "In our tests on over 100 crystals, our DFT code's and VASP's mean charges of an element differed by 0.01 e in the median, and by about 0.3 e at most, in perchlorates, where our DFT code's match a calculation with all the electrons."}, "notes": ["A Bader charge is not an oxidation state: in a salt it's usually smaller, and in an alloy it also counts how the atoms share the space.", "Our own script averages the atoms' charges, and gives any maximum of the density on a bond between two like atoms of a non-metal or metalloid to those atoms.", "Electrons between the atoms, as in an electride, count as an atom's unless the density has a maximum there.", "The values leave out spin–orbit coupling."], "structure": {"cell": {"a": 4.167, "c": 10.273}, "sites": [["Y", "2a", 0, 0, 0], ["Ir", "2c", 0, 0.5, 0.25], ["Pd", "2d", 0, 0.5, 0.75], ["Ge", "4e", 0, 0, 0.3805]], "relaxed_in": "r²SCAN", "starting_structure": "a calculated one from the Alexandria database"}, "values": {"mean_charges_e": {"Y": 1.78, "Ir": -1.03, "Pd": -0.54, "Ge": -0.1}, "mean_basin_volumes_Å3": {"Y": 15.6, "Ir": 21.9, "Pd": 18.1, "Ge": 16.8}}, "ground_state": {"method": "r²SCAN", "program": "our DFT code", "energy_above_hull_meV_per_atom": 68, "magnetic_order": "none"}, "run_times": {"this_property": ["Our DFT code, r²SCAN single point with Bader charges (5 atoms, 972 k-points): 16 s on 4 vCPUs (AMD EPYC)."]}}